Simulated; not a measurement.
{"material": "amorphous Zr₆₃La₃₇ oxide", "family": "amorphous high-κ oxides", "design": {"base": "La", "second": "Zr", "second_percent": 63, "third": null, "third_percent": 0, "fourth": null, "fourth_percent": 0, "nitrogen": 0}, "nominal_atomic_percent": {"La": 13.14, "O": 64.48, "Zr": 22.38}, "method": "One cell of this glass, which learned potentials quenched from the melt and DFT then relaxed. One cell's values scatter about the glass's. Springs kept the hot anions from pairing. So fast a quench leaves more disorder than a real glass has, and the composition may really crystallise or unmix. VASP then calculated the cells in r²SCAN+rVV10 at one k-point, without spin. A cell counts as relaxed if no force is over 0.15 eV/Å. A learned potential proposes how the ions follow a strain or a field, and directions in which it slides are pinned. That can leave one cell's modulus a fifth too high. The moduli are Voigt's averages, an upper bound. Neighbours are counted within 1.32 times the cation's usual distance to its three nearest anions, and their means are over the cations. The mean bond length averages each kind of bond's median. The formation energy is from the elements' crystals and molecules, whose runs had their own cutoff and k-meshes, with no correction. The electrons' responses are plain r²SCAN's. The spectrum is of independent electrons on a finer mesh, with the empty bands raised by HSE06's shift. Tauc's line is fitted where α is 30,000 to 200,000 per cm, and no gap is given where it ends well below the cells' lowest transitions. The index is at 633 nm, from ε∞ in a finite field, with that spectrum's dispersion.", "check_against_measurements": {"summary": "Against measurements on dense films and bulk glasses of oxides and oxynitrides, this method's mean error, and its root-mean-square error in a change, were: density 1% low and 5% (45 cases); Young's modulus 18% low and 21% (29 cases); index 1% high and 3% (34 cases); dielectric constant κ 3% low and 37% (76 cases); Tauc gap 13% low and 23% (31 cases, and 1 with no value). Over amorphous materials of all sorts, they were 1% high and 2% for 50 bond lengths, and 1% high and 13% for 53 coordination numbers. No formation energy or thermal conductivity was compared.", "properties": {"density": {"bar": "met", "least_change_taken_as_resolved": "12%"}, "Young's modulus": {"bar": "missed, with an error in a change of 21% (23% among films), against a bar of 11% and 64% for predicting no change", "least_change_taken_as_resolved": "26%"}, "refractive index": {"bar": "missed, with an error in a change of 4.1% among films, against a bar of 3.5% and 19% for predicting no change", "least_change_taken_as_resolved": "7%"}, "dielectric constant κ": {"bar": "missed, with an error in a change of 37% (45% among films), against a bar of 15% and 90% for predicting no change", "least_change_taken_as_resolved": "57%"}, "Tauc gap": {"bar": "missed, with an error in a change of 23%, against a bar of 9% and 39% for predicting no change", "least_change_taken_as_resolved": "26%"}, "mean bond length": {"bar": "missed, with an error in a change of 2.7% among films, against a bar of 2% and 22% for predicting no change", "least_change_taken_as_resolved": "4%"}, "mean coordination number": {"bar": "missed, with an error in a change of 13% (15% among films), against a bar of 10% and 69% for predicting no change", "least_change_taken_as_resolved": "17%"}}}, "known_limit": "In the comparison with measurements, five of nine films with much La or Zr had a calculated κ of 1.6 to 1.8 times the measured one, though two of LaLuO₃ had a third too little. So a rise in κ that comes from adding either may not be real.", "atoms_in_the_cell": {"La": 14, "O": 65, "Zr": 22}, "density_g_per_cm3": 5.596, "youngs_modulus_gpa": 108.114, "mean_coordination": 6.361, "mean_bond_length_angstrom": 2.27, "formation_energy_ev_per_atom": -3.696, "static_dielectric_constant": 23.416, "refractive_index": 2.099, "tauc_gap_ev": 5.146, "bulk_modulus_gpa": 104.201, "shear_modulus_gpa": 40.734, "electronic_dielectric_constant": 4.263, "hse06_gap_between_levels_at_gamma_ev": 5.193, "failures": [], "structure_from_the_learned_potential": {"cubic_cell_side_angstrom": 11.438, "positions_angstrom": {"La": [[2.135, 0.448, 9.347], [5.449, 8.357, 6.219], [0.094, 8.737, 9.656], [1.564, 3.16, 5.462], [6.252, 3.283, 10.177], [2.15, 8.448, 4.368], [8.184, 8.668, 0.214], [3.018, 6.07, 8.07], [9.584, 0.607, 9.25], [6.716, 0.673, 6.376], [6.579, 4.85, 6.989], [4.883, 0.39, 0.092], [5.563, 9.441, 2.717], [10.8, 6.386, 6.134]], "O": [[7.073, 6.724, 2.226], [4.015, 10.233, 10.176], [0.239, 10.949, 8.146], [7.008, 9.673, 4.556], [4.192, 9.726, 4.693], [6.967, 10.718, 1.09], [6.846, 8.429, 9.733], [4.108, 0.969, 6.464], [9.067, 7.416, 4.79], [8.402, 1.249, 2.877], [2.69, 1.844, 3.727], [9.252, 9.748, 9.58], [10.566, 8.36, 0.185], [3.417, 6.844, 5.656], [4.194, 1.76, 9.583], [9.882, 0.922, 0.259], [1.28, 10.549, 11.035], [7.346, 1.123, 10.335], [8.895, 1.455, 7.233], [2.916, 1.478, 0.823], [0.836, 6.366, 1.344], [10.512, 3.164, 2.427], [6.27, 2.126, 1.297], [4.826, 3.715, 3.227], [6.378, 4.977, 0.357], [4.192, 6.938, 2.928], [6.78, 9.979, 7.4], [4.283, 8.014, 8.199], [10.838, 1.907, 5.18], [7.761, 4.551, 8.97], [7.18, 7.186, 7.22], [8.885, 3.375, 0.159], [1.19, 3.779, 1.168], [5.555, 0.85, 4.065], [0.234, 1.929, 9.961], [2.214, 4.571, 3.577], [0.357, 6.936, 3.868], [0.394, 0.907, 2.05], [8.642, 4.972, 5.74], [3.853, 4.067, 6.051], [0.66, 8.55, 6.297], [11.077, 4.49, 10.45], [4.786, 4.525, 8.575], [6.043, 5.992, 4.883], [5.563, 8.276, 0.654], [3.656, 10.674, 2.118], [2.279, 4.315, 9.733], [9.274, 8.949, 2.502], [1.726, 10.878, 5.183], [10.367, 10.834, 4.389], [6.111, 2.485, 7.652], [1.008, 9.331, 2.397], [7.549, 2.612, 5.197], [1.43, 6.902, 9.787], [8.767, 6.33, 11.094], [11.121, 4.451, 4.819], [1.942, 2.307, 7.735], [9.494, 9.544, 6.548], [3.607, 4.779, 1.0], [1.162, 4.955, 7.187], [10.235, 3.955, 7.835], [9.753, 5.957, 2.392], [7.729, 4.2, 2.991], [3.856, 6.77, 10.885], [9.861, 7.079, 8.441]], "Zr": [[2.99, 3.11, 2.062], [6.53, 2.526, 3.349], [9.454, 5.394, 9.465], [1.733, 11.006, 1.451], [0.69, 3.641, 8.761], [7.891, 5.983, 4.002], [3.611, 0.284, 4.66], [4.076, 5.382, 4.376], [1.999, 5.598, 11.289], [10.911, 2.758, 0.364], [4.116, 2.701, 7.753], [4.857, 8.446, 10.068], [8.916, 9.366, 4.468], [8.255, 5.047, 1.15], [5.072, 6.312, 1.161], [10.365, 1.232, 3.344], [0.167, 4.966, 2.871], [0.015, 10.411, 6.219], [9.407, 3.058, 6.096], [7.97, 1.015, 0.836], [8.168, 8.71, 8.084], [11.006, 7.909, 2.057]]}}, "structure_relaxed_by_dft": {"cubic_cell_side_angstrom": 11.399, "positions_angstrom": {"La": [[2.128, 0.458, 9.357], [5.422, 8.306, 6.198], [0.091, 8.716, 9.63], [1.565, 3.117, 5.44], [6.2, 3.304, 10.148], [2.163, 8.416, 4.337], [8.151, 8.64, 0.224], [3.007, 6.035, 8.032], [9.543, 0.597, 9.184], [6.69, 0.641, 6.326], [6.573, 4.809, 6.952], [4.912, 0.378, 0.052], [5.57, 9.46, 2.724], [10.781, 6.379, 6.12]], "O": [[7.029, 6.728, 2.22], [3.996, 10.21, 10.111], [0.256, 10.894, 8.14], [6.979, 9.651, 4.577], [4.189, 9.676, 4.716], [6.948, 10.708, 1.075], [6.816, 8.368, 9.701], [4.096, 0.988, 6.393], [9.078, 7.417, 4.762], [8.373, 1.257, 2.873], [2.644, 1.826, 3.674], [9.204, 9.721, 9.567], [10.518, 8.317, 0.199], [3.387, 6.812, 5.648], [4.192, 1.758, 9.549], [9.846, 0.885, 0.237], [1.294, 10.464, 11.019], [7.295, 1.12, 10.285], [8.887, 1.405, 7.141], [2.907, 1.429, 0.781], [0.819, 6.343, 1.341], [10.467, 3.169, 2.435], [6.222, 2.137, 1.277], [4.795, 3.69, 3.224], [6.354, 4.984, 0.364], [4.15, 6.925, 2.933], [6.745, 9.95, 7.394], [4.262, 7.972, 8.169], [10.831, 1.879, 5.156], [7.727, 4.562, 8.958], [7.186, 7.154, 7.177], [8.838, 3.314, 0.199], [1.194, 3.753, 1.158], [5.562, 0.815, 4.025], [0.234, 1.907, 9.928], [2.2, 4.541, 3.564], [0.368, 6.899, 3.858], [0.378, 0.964, 1.958], [8.627, 4.98, 5.706], [3.844, 4.061, 6.039], [0.672, 8.527, 6.273], [11.04, 4.456, 10.425], [4.778, 4.498, 8.542], [6.018, 5.975, 4.871], [5.518, 8.291, 0.662], [3.615, 10.671, 2.25], [2.281, 4.282, 9.703], [9.204, 8.93, 2.493], [1.725, 10.862, 5.142], [10.363, 10.794, 4.35], [6.103, 2.462, 7.624], [0.977, 9.317, 2.408], [7.499, 2.644, 5.19], [1.415, 6.863, 9.734], [8.754, 6.295, 11.07], [11.075, 4.411, 4.819], [1.932, 2.284, 7.706], [9.461, 9.547, 6.535], [3.606, 4.757, 0.991], [1.141, 4.926, 7.167], [10.18, 3.903, 7.814], [9.698, 5.947, 2.411], [7.685, 4.202, 2.99], [3.829, 6.753, 10.852], [9.844, 7.065, 8.409]], "Zr": [[2.984, 3.081, 2.031], [6.502, 2.519, 3.342], [9.432, 5.385, 9.438], [1.728, 10.987, 1.462], [0.684, 3.617, 8.735], [7.88, 5.994, 3.985], [3.596, 0.262, 4.584], [4.054, 5.358, 4.366], [1.985, 5.579, 11.25], [10.892, 2.709, 0.38], [4.116, 2.667, 7.708], [4.829, 8.413, 10.032], [8.893, 9.361, 4.465], [8.225, 5.016, 1.159], [5.047, 6.317, 1.173], [10.34, 1.224, 3.318], [0.174, 4.951, 2.874], [0.03, 10.391, 6.198], [9.393, 3.057, 6.05], [7.952, 1.053, 0.813], [8.136, 8.681, 8.06], [10.949, 7.889, 2.071]]}}, "run_times": ["melt and quench on the learned potential PET-MAD-S 1.6 (with VASP's single points, to correct its pressure), 4 runs (96 to 104 atoms): 6,472 to 9,981 s each on 4 vCPUs (AMD EPYC).", "r²SCAN+rVV10 relaxation in VASP, 6 runs (96 to 104 atoms): 359 to 1,430 s each on 16 vCPUs (AMD EPYC, Intel Xeon).", "r²SCAN response to a field in VASP, 4 runs (96 to 104 atoms): 2,506 to 5,222 s each on 16 vCPUs (AMD EPYC).", "r²SCAN+rVV10 force constants in VASP, 4 runs (96 to 104 atoms): 618 to 1,223 s each on 16 vCPUs (AMD EPYC, Intel Xeon).", "r²SCAN+rVV10 elastic constants in VASP, 6 runs (96 to 104 atoms): 937 to 2,438 s each on 16 vCPUs (AMD EPYC, Intel Xeon).", "HSE06 levels in VASP, 4 runs (96 to 104 atoms): 256 to 657 s each on 16 vCPUs (AMD EPYC, Intel Xeon).", "r²SCAN optical spectrum in VASP, 4 runs (96 to 104 atoms): 748 to 2,890 s each on 16 vCPUs (AMD EPYC, Intel Xeon).", "r²SCAN response to a field in VASP (again, by damped steps, as the Born charges had missed their sum rule) (101 atoms): 6,075 s on 16 vCPUs (AMD EPYC).", "melt and quench on the learned potential PET-MAD-S 1.6, 2 runs (104 atoms): 6,436 to 8,698 s each on 4 vCPUs (AMD EPYC)."]}